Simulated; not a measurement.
{"formula": "K2SrCaF6", "space_group": "P2_1/c", "property": "Bader charges", "method": {"name": "r²SCAN, with Bader's analysis of the density", "program": "our DFT code", "known_error": "In our tests on over 100 crystals, our DFT code's and VASP's mean charges of an element differed by 0.01 e in the median, and by about 0.3 e at most, in perchlorates, where our DFT code's match a calculation with all the electrons."}, "notes": ["A Bader charge is not an oxidation state: in a salt it's usually smaller, and in an alloy it also counts how the atoms share the space.", "Our own script averages the atoms' charges, and gives any maximum of the density on a bond between two like atoms of a non-metal or metalloid to those atoms.", "The remaining notes are on the crystal's structure and ground state.", "The gap of a halide in r²SCAN is typically 25 to 35% too narrow, by our tests."], "structure": {"cell": {"a": 6.228, "b": 6.412, "c": 10.812, "beta": 124.92}, "sites": [["K", "4e", 0.2662, 0.0507, 0.7499], ["Sr", "2a", 0, 0, 0], ["Ca", "2d", 0.5, 0, 0.5], ["F", "4e", 0.1547, 0.0434, 0.259], ["F", "4e", 0.2673, 0.6987, 0.0546], ["F", "4e", 0.3629, 0.2144, 0.058]], "relaxed_in": "r²SCAN", "starting_structure": "a calculated one from the Alexandria database"}, "values": {"mean_charges_e": {"K": 0.89, "Sr": 1.7, "Ca": 1.67, "F": -0.86}, "mean_basin_volumes_Å3": {"K": 20.0, "Sr": 16.9, "Ca": 11.6, "F": 18.1}}, "ground_state": {"method": "r²SCAN", "program": "our DFT code", "energy_above_hull_meV_per_atom": 35, "magnetic_order": "none"}, "run_times": {"this_property": ["Our DFT code, r²SCAN single point with Bader charges (20 atoms, 120 k-points): 6 s on 16 vCPUs (AMD EPYC)."]}}